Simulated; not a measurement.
{"formula": "CuInTe2", "space_group": "P-4m2", "property": "second-order optical susceptibility", "method": {"name": "r²SCAN perturbation theory to third order, for the electrons at low frequency with the ions held, on the structure from r²SCAN+rVV10", "program": "The DFT code, with our own scripts for the figures over directions", "known_error": "The error of these figures isn't known, since our tests against measurement counted no such run."}, "notes": ["The response has local fields but no excitons, and keeps r²SCAN's own gap, which is about 0.4 eV on its k-mesh, though a mesh can miss the band edges.", "Copper's filled 3d levels lie too high in r²SCAN, which often makes the gap far too narrow, so the electrons' response may be several times too large.", "A direction in square brackets is a lattice vector's.", "If spin–orbit coupling, which this response leaves out, makes the real gap narrower than r²SCAN's is without it, the electrons' response is probably larger, and if it closes or inverts the gap these values don't hold.", "The remaining notes are on the crystal's structure and ground state.", "The ground state's two gaps alone don't show whether spin–orbit coupling has inverted the bands.", "r²SCAN+rVV10 puts Cu's and Ag's filled d levels too high, so such a compound's gap is typically 0.6 to 1.1 eV too narrow, and can close.", "With spin–orbit coupling a gap in r²SCAN+rVV10 is usually too narrow, unless the bands are inverted, so it needn't be nearer the real one than the gap without."], "caution": "Some of these results are doubtful; see the notes after them.", "structure": {"cell": {"a": 4.39, "c": 6.194}, "sites": [["Cu", "1a", 0, 0, 0], ["In", "1c", 0.5, 0.5, 0.5], ["Te", "2g", 0, 0.5, 0.217]], "relaxed_in": "r²SCAN+rVV10", "starting_structure": "a calculated one from the Materials Project"}, "values": {"powder_d_pm_per_V": null, "largest_d_with_pump_and_harmonic_polarised_alike_pm_per_V": null}, "ground_state": {"method": "r²SCAN+rVV10", "program": "dft", "energy_above_hull_meV_per_atom": 0, "magnetic_order": "none"}, "notes_on_the_results": {"notes": ["This run failed a check, so its figures are only in these notes, as calculated, and aren't given as values. In r²SCAN+rVV10 the least direct gap is only 0.34 eV, under our limit of 0.7 eV, below which a response of third order depends strongly on the gap, and may not be converged.", "d = χ⁽²⁾/2 in pm/V, with x, y and z along a, b and c: d₃₁ = −380, and symmetry gives the rest.", "Kurtz and Perry's root mean square over orientations, as for a powder, is 321 pm/V. With the pump and its harmonic polarised alike, d reaches 439 pm/V, along [201].", "The electrons' refractive index at low frequency is 3.397 for light polarised across c and 3.525 along it. Miller's ratio, the powder's d over the cube of the mean susceptibility of 10.8, is 0.253 pm/V. The run bounds its own numerical error at 0.93 pm/V in an entry of d."]}, "run_times": {"this_property": ["r²SCAN DFPT Raman tensors and χ⁽²⁾ with their ground state (4 atoms, 144 k-points, 1,296-point k-mesh for the density and further k-points of its own for the field's response): 4.8 min on 16 vCPUs (AMD EPYC)."]}}